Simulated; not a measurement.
{"formula": "AmOF", "space_group": "R-3m", "property": "band gap", "method": {"name": "HSE06, without phonons or spin–orbit coupling", "program": "our DFT code", "known_error": "We have no test on such magnets, and in our tests on four magnetic dioxides of actinides HSE06 missed the measured gap by 0.3 eV on average."}, "notes": ["With americium this gap may depend on the code: in our one test, of its diiodide, VASP's was 0.4 eV narrower than our DFT code's.", "HSE06 with spin–orbit coupling isn't set up here for magnets.", "Spin–orbit coupling, which is left out, splits a partly filled f shell, and may change this gap markedly.", "The remaining notes are on the crystal's structure and ground state.", "Nearly all the compounds of Am from which the hull is built are copies of like elements' compounds, so a missing competing phase is likelier than usual.", "A partly filled 5f shell has several states in r²SCAN, and a calculation can end in one that is up to 0.1 eV per atom above the lowest, with another gap and another ranking of the magnetic orders. In our tests against measurement, r²SCAN bound trivalent americium too weakly, by about 0.8 eV for each Am atom, and tetravalent by 0.4. So it can make americium divalent where it really isn't.", "The ground state's moments on americium are the spins alone, without the orbital moments that spin–orbit coupling brings. In trivalent americium, the usual kind, the orbital moment cancels the spin, so americium may really have no moment.", "r²SCAN puts the filled 5f levels of americium too high and the empty ones too low, so the real gap may be much wider than r²SCAN's, as it was by 1.5 to 2 eV in our tests of three dioxides.", "The ground state's two gaps alone don't show whether spin–orbit coupling has inverted the bands.", "r²SCAN can choose the wrong magnetic order, or give one to a crystal that really has none."], "structure": {"cell": {"a": 3.95, "c": 19.601}, "sites": [["Am", "6c", 0, 0, 0.2415], ["O", "6c", 0, 0, 0.1231], ["F", "6c", 0, 0, 0.3705]], "relaxed_in": "r²SCAN", "starting_structure": "a guess, made by putting other elements into another crystal's structure, with its cell estimated from like compounds, by learned potentials and a fit to DFT's volumes"}, "values": {"band_gap_eV": 3.52, "gap_type": "direct", "valence_top_at": "Γ", "conduction_bottom_at": "Γ", "least_direct_gap_eV": 3.52, "band_gap_with_spin_orbit_eV": null}, "ground_state": {"method": "r²SCAN", "program": "our DFT code", "energy_above_hull_meV_per_atom": 0, "band_gap_eV": 0.75, "band_gap_with_spin_orbit_eV": 0.5, "magnetic_order": "antiferromagnetic"}, "run_times": {"this_property": ["Our DFT code, HSE06 single point with band energies, 2 runs (6 atoms, 108 k-points, bands at 2 k-points, spin-polarised): 44 to 50 s each on 16 vCPUs (AMD EPYC).", "Our DFT code, PBEsol+U single point, 2 runs (6 atoms, 32 k-points, spin-polarised): 12 to 14 s each on 4 vCPUs (Intel Xeon).", "Our DFT code, PBEsol+U search for the lowest filling of the orbitals (6 atoms, 32 k-points, spin-polarised, light settings): 16 s on 4 vCPUs (Intel Xeon).", "Together these used 28 vCPU-minutes."]}}